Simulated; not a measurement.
{"conductor": "CuAl2 (θ phase)", "space_group": "I4/mcm (140)", "shape": "a free-standing wire along [110]", "atoms_in_the_bare_cut's_repeat": "Al28Cu14", "nominal_diameter_nm_at_r²SCAN's_lattice": 0.95, "series": ["The wires of CuAl2 (θ phase) along [110]"], "about": "The ballistic conductance counts the channels that are open along the current, with the atoms at rest. It's the most that this perfect periodic structure could pass, with ideal contacts, and isn't a resistivity: a real line conducts far less once it's longer than a mean free path, and roughness can scatter its surface's states most.", "method": "Plane-wave PAW DFT in VASP, in r²SCAN, PBEsol and RPBE, at 450 eV, with the datasets Al and Cu, about 11 Å of vacuum and no dipole correction. The structure is r²SCAN's, and in PBEsol and RPBE it's scaled evenly to that method's own bulk volume, without being relaxed again. The self-consistent run, which gives the work function, has a Gaussian smearing of 0.06 eV, and k-points that span 60 Å or more. In its fixed potential we took the bands and their slopes at 24 k-points in r²SCAN, on a mesh that is 3 times as fine near the Fermi level. Our own script then continued each level linearly across its cell of that mesh, found the chemical potential at 300 K, and averaged the number of open channels over the electrons' energies. The bulk's values are calculated likewise, along the same direction. The nominal diameter and cross-section are those of a cylinder that holds the conductor's atoms at the bulk's mean volume for an atom. The excess energy is at 0 K, over as much of the bulk crystal as its atoms make. 1 fΩ m² is 10⁻¹⁵ Ω m², and one quantum is 77.5 µS.", "structure_found_by": "Of the round cuts of about this diameter through the crystal, we took the one that breaks the fewest bonds for its girth and keeps near the formula, by a count of bonds and not by DFT. It keeps r²SCAN's bulk lattice along its axis, in the shortest repeat. PBEsol relaxed all its atoms, both as cut and from a shaken start with no symmetry. The shaken one ended no lower, to within 11 meV, so r²SCAN then relaxed the other. Longer repeats and other packings weren't searched, so it needn't be the lowest form, and a real wire might reconstruct or break up. r²SCAN's relaxation has 0.1 eV of smearing, and k-points that span 40 Å or more. With those it also tried a start with parallel moments and one with mixed signs. No moment of 0.1 μB stayed that lowers the cell by 3 meV, so the final runs start with no spin.", "tests": "Our sums gave free electrons' exact conductance within 1% in one, two and three dimensions, but they can miscount at a node or a small gap, usually upwards, unless the mesh there is very fine. Several metals' bulk conductances are within about 1% of those that a second code, our DFT code, gave by another method, and CoSi's and CuAl2's within 3%. A finer mesh moved most tested bulks' by at most about 1%. In six wires, of Cu, Ru, Mo, NiAl, CoSi and NbAs, a cutoff of 600 eV, 5 Å more vacuum or denser k-points in the self-consistent run moved r²SCAN's conductance by at most 1.3%, its excess energy by 0.2% and its work function by 0.09 eV (2%). Two other settings matter more. ", "lab_check": "The conductance hasn't been checked against measurements. The work functions missed our check, on 24 clean faces of ten elements, in films of 1.5 nm or more, against Derry, Kern and Worth's recommended values (as arXiv:1902.07811 quotes them). On average r²SCAN's were 0.28 eV (5.9%) off, PBEsol's 0.20 eV (4.2%) and RPBE's 0.41 eV (8.7%), mostly too low, where our mark was 5%. Their changes between faces were 38 to 43% off, against a mark of 35%, though about 89% had the right sign.", "results": {"r²SCAN": {"ballistic_conductance_along": {"[110]": {"in_quanta_of_2e2_over_h": 3.94, "per_area_of_the_cross_section_per_fOhm_m2": 0.429, "the_bulk's_per_fOhm_m2": 0.875, "over_the_bulk's": 0.49, "quanta_with_the_chemical_potential_shifted_by_eV": {"-0.2": 3.72, "-0.1": 4.37, "+0.1": 4.03, "+0.2": 3.37}, "conductivity_over_the_bulk's_if_all_states_had_one_lifetime": 0.204}}, "density_of_states_at_the_chemical_potential_per_eV_and_atom_of_the_conductor": 0.341, "the_bulk's_density_of_states": 0.309, "work_function_eV": 4.24, "excess_energy_eV_per_atom": 0.525, "excess_energy_per_nominal_surface_J_m2": 1.39}, "PBEsol": {"lengths_scaled_by": 1.0025, "ballistic_conductance_along": {"[110]": {"in_quanta_of_2e2_over_h": 4.06, "per_area_of_the_cross_section_per_fOhm_m2": 0.44, "the_bulk's_per_fOhm_m2": 0.897, "over_the_bulk's": 0.49, "quanta_with_the_chemical_potential_shifted_by_eV": {"-0.2": 4.21, "-0.1": 4.68, "+0.1": 4.09, "+0.2": 3.67}, "conductivity_over_the_bulk's_if_all_states_had_one_lifetime": 0.196}}, "density_of_states_at_the_chemical_potential_per_eV_and_atom_of_the_conductor": 0.351, "the_bulk's_density_of_states": 0.327, "work_function_eV": 4.24, "excess_energy_eV_per_atom": 0.556, "excess_energy_per_nominal_surface_J_m2": 1.47}, "RPBE": {"lengths_scaled_by": 1.0202, "ballistic_conductance_along": {"[110]": {"in_quanta_of_2e2_over_h": 3.46, "per_area_of_the_cross_section_per_fOhm_m2": 0.362, "the_bulk's_per_fOhm_m2": 0.882, "over_the_bulk's": 0.41, "quanta_with_the_chemical_potential_shifted_by_eV": {"-0.2": 4.32, "-0.1": 4.67, "+0.1": 3.99, "+0.2": 3.58}, "conductivity_over_the_bulk's_if_all_states_had_one_lifetime": 0.173}}, "density_of_states_at_the_chemical_potential_per_eV_and_atom_of_the_conductor": 0.308, "the_bulk's_density_of_states": 0.335, "work_function_eV": 4.11, "excess_energy_eV_per_atom": 0.43, "excess_energy_per_nominal_surface_J_m2": 1.1}}, "agreement_on_the_conductance_per_area": {"[110]": {"range_across_methods_as_percent_of_their_mean": 19, "it_is": "below the bulk's in every method"}}, "inside_the_wire": {"about": "In r²SCAN. The shares of the conductance along [110] weigh each state by its projections on the atoms' spheres, which favour d orbitals.", "a_bond_joins_atoms_of_the_ideal_cut_within_A": 3.06, "percent_of_the_bulk's_bonds_lost": 24, "mean_change_in_a_bond's_length_percent": -1.1, "widest_distance_across_between_nuclei_A": 8.9, "percent_of_atoms_that_lost_a_bond": 76, "percent_of_the_conductance_on_those": 71}, "structure_in_r²SCAN": {"repeat_A": [[8.4783, 0.0, 0.0]], "currents'_directions": {"[110]": [1.0, 0.0, 0.0]}, "atoms_A": [["Al", 2.12, 5.918, 8.404], ["Al", 5.01, 5.759, 9.706], ["Al", 7.707, 5.759, 9.706], ["Cu", 4.223, 4.67, 7.646], ["Cu", 0.016, 4.67, 7.646], ["Al", 6.359, 3.559, 8.405], ["Al", 0.792, 3.472, 9.655], ["Al", 3.447, 3.472, 9.655], ["Al", 2.12, 5.995, 11.215], ["Al", 6.359, 5.922, 6.797], ["Cu", 0.0, 7.031, 7.681], ["Cu", 4.239, 7.031, 7.681], ["Al", 6.359, 3.317, 11.164], ["Al", 2.12, 3.561, 6.847], ["Cu", 0.028, 4.653, 11.837], ["Cu", 4.211, 4.653, 11.837], ["Cu", 0.018, 2.239, 7.457], ["Cu", 4.221, 2.239, 7.457], ["Al", 6.359, 8.603, 7.941], ["Al", 0.781, 8.285, 9.69], ["Al", 3.458, 8.285, 9.69], ["Cu", 4.341, 7.117, 11.629], ["Cu", -0.102, 7.117, 11.629], ["Al", 3.446, 5.821, 5.494], ["Al", 0.793, 5.821, 5.494], ["Al", 6.359, 5.837, 12.205], ["Al", 6.359, 8.087, 10.547], ["Al", 2.12, 8.133, 6.561], ["Al", 7.66, 3.654, 5.535], ["Al", 5.057, 3.655, 5.535], ["Al", 2.12, 3.422, 12.259], ["Cu", 4.177, 2.201, 11.63], ["Cu", 0.062, 2.201, 11.63], ["Al", 2.12, 1.268, 8.273], ["Al", 5.034, 1.164, 9.579], ["Al", 7.683, 1.164, 9.579], ["Al", 2.12, 1.113, 10.826], ["Al", 6.359, 1.35, 6.821], ["Cu", 4.02, 9.382, 7.424], ["Cu", 0.22, 9.382, 7.425], ["Al", 7.681, 8.086, 5.496], ["Al", 5.036, 8.086, 5.496]]}, "run_times": ["r²SCAN relaxation of a bulk crystal, in VASP, 2 runs (6 atoms): 89 to 274 s each on 16 vCPUs (AMD EPYC).", "r²SCAN bands of a bulk crystal, in VASP (6 atoms): 454 s on 32 vCPUs (AMD EPYC).", "PBEsol relaxation of a bulk crystal, in VASP, 2 runs (6 atoms): 40 to 126 s each on 16 vCPUs (AMD EPYC).", "PBEsol bands of a bulk crystal, in VASP (6 atoms): 163 s on 32 vCPUs (AMD EPYC).", "RPBE relaxation of a bulk crystal, in VASP, 2 runs (6 atoms): 39 to 134 s each on 16 vCPUs (AMD EPYC).", "RPBE bands of a bulk crystal, in VASP (6 atoms): 176 s on 32 vCPUs (Intel Xeon).", "PBEsol relaxation of a wire, in VASP, 2 runs (42 atoms): 1,736 to 2,203 s each on 32 vCPUs (AMD EPYC).", "r²SCAN relaxation of a wire, in VASP (42 atoms): 2,014 s on 32 vCPUs (AMD EPYC).", "r²SCAN single point of a wire, in VASP, 2 runs (42 atoms): 706 to 1,505 s each on 32 vCPUs (AMD EPYC, Intel Xeon).", "r²SCAN bands of a wire, in VASP (42 atoms): 1,785 s on 32 vCPUs (AMD EPYC).", "r²SCAN single point of a bulk crystal, in VASP (6 atoms): 346 s on 16 vCPUs (AMD EPYC).", "PBEsol bands of a wire, in VASP (42 atoms): 2,536 s on 32 vCPUs (Intel Xeon).", "PBEsol single point of a bulk crystal, in VASP (6 atoms): 216 s on 16 vCPUs (AMD EPYC).", "RPBE bands of a wire, in VASP (42 atoms): 1,723 s on 32 vCPUs (AMD EPYC).", "RPBE single point of a bulk crystal, in VASP (6 atoms): 80 s on 16 vCPUs (AMD EPYC)."]}